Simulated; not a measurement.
{"what": "The passage of one W atom through monolayer 1H-MoS₂ with two neighbouring S vacancies in the upper face.", "series": ["Metals through monolayer 1H-MoS₂ with two neighbouring S vacancies in the upper face (the metal changes)", "W through openings in monolayer 1H-MoS₂ (the opening changes)"], "method": "Plane-wave PAW DFT in our DFT code, with a smooth cutoff about 450 eV, Gaussian smearing of 0.01 eV, a dipole correction and a search for lower electronic states at each minimum and top. Structures, and every value that names no other method, are from r²SCAN+rVV10 on Γ alone, at its own lattice constant. The values of HSE06+rVV10, rev-vdW-DF2, RPBE are single points at those structures, and not their own minima or saddles. HSE06's rVV10 has our DFT code's own fitted damping. RPBE has no dispersion. Each value under energies includes the change that r²SCAN+rVV10 gave on a Γ-centred 3×3 k-mesh. The periodic cell is neutral, with one guest, and the sheet free-standing, with no substrate, metal film or field. Energies are static, with no zero-point or thermal terms, and with collinear spin and no spin–orbit coupling.", "search": "The learned potential PET-MAD-S 1.6 proposed the structures: it dropped the atom on up to ten spots of each face (or of one, where they're alike) and put it at 16 random places in the sheet, all within 2.3 Å of the defect's middle, and relaxed 14 ways through, of which 2 had their minima relaxed in DFT. The minima and tops given here were then relaxed in r²SCAN+rVV10, with every atom free and the cell fixed, the tops by a climbing elastic band. The atom was also dropped into the widest channel, and straight over the potential's best landing, in r²SCAN+rVV10 itself. The path is the lowest over all those hops, which may be joined through copies by symmetry. Hops that looked far lower than the highest weren't climbed. No path was tried on which the atom stays behind in place of one of the sheet's, so a lower route may exist.", "lab_check": "The barriers are unchecked, as we found no measured one for a metal's passage through a known opening. Against related measurements, mostly on supported sheets or bulk crystals, r²SCAN+rVV10 missed two of our marks. Taking a top under the free atom's energy plus 0.3 eV as passable, it gave 4 of 5 reported outcomes (3 of them inferred with DFT's help), but not the only one that was blocked, Au at bilayer silica. For K on graphene it gave a binding 46% (0.46 eV) stronger, and a height just over 7% lower, than those on graphite, against marks of 25% and 7%. It met our marks on 6 bond lengths in graphene's holes (1.2% off on average; 4 are EXAFS fits of N-doped carbon powders) and on adatoms' sites and magnetism (5 of 6 right, but not Co's site).", "known_errors": "The search can miss a lower path or minimum. A second one, with other random starts and twice the effort, moved 5 of 58 random cases' barriers by over 0.1 eV: one down by 0.4 eV (53%), and four up by 8 to 14%. Another learned potential led DFT to a barrier over 0.1 eV lower in 2 of 27 (by 4 to 5%), and to such a deeper minimum in 1 of 28 (by 7% of its binding). Cells about twice as large moved 10 barriers by 0.05 eV on average (1.5% of their mean, but 45% of the smallest), and their binding energies by up to 7%, though the cases that depend most on the k-mesh weren't among them. In 4 cases VASP, on the same structures, differed by up to 0.02 eV in the barrier (at most 8%) and up to 0.13 eV in the binding energy (29% of that one).", "definitions": "A minimum counts if the guest has pulled none of the sheet's atoms from its place and lies within 3.1 Å of the defect's axis, or else only where no other was found. A landing is the lowest such one that an atom dropped from that side relaxed into, which can lie within the sheet, or at which the proposed paths stopped at over 2.1 Å from the middle on that side, if the way from there has the same top. A barrier is the path's top over that landing, so it leaves out the energy to get away again afterwards. The binding energy is the free atom's and the empty sheet's, less that of the deepest minimum that counts, which needn't lie on the path. A height is over the sheet's middle plane, as that lies about the atom. The solid metal is bcc W.", "empty_sheet": {"cell": "Mo27S52", "unstrained_lattice_constant_A": 3.172, "faces_are_alike": false, "widest_straight_channel_radius_to_the_nuclei_A": 1.65, "cell_moment_muB": {"r²SCAN+rVV10": 0.0, "HSE06+rVV10": 0.0, "rev-vdW-DF2": 0.0, "RPBE": 0.0}, "highest_filled_and_lowest_empty_level_from_the_upper_vacuum_eV": {"r²SCAN+rVV10": [-6.02, -4.98], "HSE06+rVV10": [-6.29, -4.82]}, "about": "This is the lowest form that was found from starts near the plain cut. One whose atoms have hopped to other sites could be lower.", "largest_move_as_the_opening_relaxed_A": 0.29}, "free_atom_moment_muB": {"r²SCAN+rVV10": 6.0, "HSE06+rVV10": 6.0, "rev-vdW-DF2": 6.0, "RPBE": 6.0}, "outcome": "On the way from below the atom meets a trap, out of which it has to climb about 2.0 eV in r²SCAN+rVV10, more than the barrier from that side. A negative barrier means that those single points put the top's structure under the landing's, so that they show no barrier at that structure. In r²SCAN+rVV10 the cell's moment is 0 μB at the upper landing and 2 at the top, so the barrier assumes that the spin changes freely on the way. In r²SCAN+rVV10 the opening holds the atom 3.7 eV more tightly than the perfect sheet does, so getting away costs more than passing.", "energies": {"barrier_from_above_eV": {"r²SCAN+rVV10": 2.9, "HSE06+rVV10": 3.04, "rev-vdW-DF2": 2.94, "RPBE": 2.89}, "barrier_from_below_eV": {"r²SCAN+rVV10": 0.05, "HSE06+rVV10": 0.05, "rev-vdW-DF2": -0.01, "RPBE": 0.02}, "binding_energy_eV": {"r²SCAN+rVV10": 5.67, "HSE06+rVV10": 5.81, "rev-vdW-DF2": 6.21, "RPBE": 5.01}, "top_over_the_free_atom_eV": {"r²SCAN+rVV10": -2.77, "HSE06+rVV10": -2.77, "rev-vdW-DF2": -3.26, "RPBE": -2.11}, "deepest_minimum_over_the_solid_metal_eV": {"r²SCAN+rVV10": 2.69}, "top_over_the_solid_metal_eV": {"r²SCAN+rVV10": 5.59}, "deepest_minimum_over_an_adatom_on_the_perfect_sheet_eV": {"r²SCAN+rVV10": -3.74, "HSE06+rVV10": -3.97, "rev-vdW-DF2": -4.07, "RPBE": -3.7}, "top_over_an_adatom_on_the_perfect_sheet_eV": {"r²SCAN+rVV10": -0.84, "HSE06+rVV10": -0.93, "rev-vdW-DF2": -1.12, "RPBE": -0.81}}, "agreement": {"barrier_from_above": "The 4 functionals span 0.15 eV (5% of r²SCAN+rVV10's value), and agree on the sign.", "binding_energy": "The 4 functionals span 1.20 eV (21% of r²SCAN+rVV10's value), and agree on the sign.", "top_over_the_free_atom": "The 4 functionals span 1.15 eV (42% of r²SCAN+rVV10's value), and agree on the sign."}, "rates": {"about": "log₁₀ of the passages a second of an atom at the upper landing, by Arrhenius's law with an assumed, and not calculated, attempt frequency of 10¹³ per second. It leaves out getting away on the far side, and the atom's leaving by easier ways.", "at_100_C": {"r²SCAN+rVV10": -26.2, "HSE06+rVV10": -28.1, "rev-vdW-DF2": -26.7, "RPBE": -26.0, "spread_in_decades": 2.0}, "at_400_C": {"r²SCAN+rVV10": -8.7, "HSE06+rVV10": -9.8, "rev-vdW-DF2": -9.0, "RPBE": -8.6, "spread_in_decades": 1.1}}, "landing_from_above": {"height_A": 1.75, "nearest_neighbours_A": {"Mo": [2.36, 2.54, 2.87], "S": [2.42, 2.61]}, "guest_hirshfeld_moment_muB": 0.07, "guest_bader_charge_e": 0.53, "largest_move_of_a_sheet_atom_A": 0.31, "cell_moment_muB": {"r²SCAN+rVV10": 0.0, "HSE06+rVV10": 0.0, "rev-vdW-DF2": 0.0, "RPBE": 0.0}, "highest_filled_and_lowest_empty_level_from_the_upper_vacuum_eV": {"r²SCAN+rVV10": [-5.35, -4.65], "HSE06+rVV10": [-5.67, -4.47]}}, "landing_from_below": {"height_A": -2.16, "nearest_neighbours_A": {"S": [2.2, 2.31, 2.31], "Mo": [2.41]}, "guest_hirshfeld_moment_muB": 1.24, "guest_bader_charge_e": 1.07, "sheet_bonds_opened": ["Mo–S from 2.37 to 3.53 Å"], "largest_move_of_a_sheet_atom_A": 0.75, "cell_moment_muB": {"r²SCAN+rVV10": 2.0, "HSE06+rVV10": 2.0, "rev-vdW-DF2": 0.0, "RPBE": 2.0}, "highest_filled_and_lowest_empty_level_from_the_upper_vacuum_eV": {"r²SCAN+rVV10": [-5.75, -5.1], "HSE06+rVV10": [-6.06, -4.98]}}, "top_of_the_path": {"height_A": -2.0, "nearest_neighbours_A": {"S": [2.22, 2.28, 2.31], "Mo": [2.32]}, "guest_hirshfeld_moment_muB": 0.88, "guest_bader_charge_e": 1.08, "sheet_bonds_opened": ["Mo–S from 2.37 to 3.56 Å"], "largest_move_of_a_sheet_atom_A": 0.73, "cell_moment_muB": {"r²SCAN+rVV10": 2.0, "HSE06+rVV10": 2.0, "rev-vdW-DF2": 0.0, "RPBE": 2.0}, "highest_filled_and_lowest_empty_level_from_the_upper_vacuum_eV": {"r²SCAN+rVV10": [-5.65, -5.21], "HSE06+rVV10": [-6.0, -5.09]}, "energy_of_bending_the_sheet_alone_eV": 4.21}, "lower_minimum_with_an_atom_of_the_sheet_out_of_its_place": {"under_the_deepest_that_counts_eV": 0.61, "height_A": -0.25, "from_the_axis_A": 0.85, "nearest_neighbours_A": {"S": [2.35, 2.35, 2.39, 2.42], "Mo": [2.46, 3.01, 3.06, 3.13, 3.14, 3.16, 3.22]}, "sheet_bonds_opened": ["Mo–S from 2.35 to 3.56 Å", "Mo–S from 2.35 to 4.38 Å", "Mo–S from 2.37 to 4.56 Å"], "sheet_bonds_made": ["Mo–S from 3.68 to 2.49 Å"]}, "path": {"about": "From above to below, in r²SCAN+rVV10, without the finer mesh. Energies count from the landing from above, and the images' include the smearing's entropy.", "steps": [{"minimum_eV": 0.0, "height_A": 1.75, "nearest_neighbours_A": {"Mo": [2.36, 2.54, 2.87], "S": [2.42, 2.61]}}, {"hop": "climbed", "top_eV": 2.67, "images_height_A": [1.75, 1.51, 1.07, 1.01, 0.82, 0.61, 0.36, 0.17, -0.34], "images_eV": [0.0, 0.8, 1.1, 1.48, 2.24, 2.29, 2.67, 2.39, 0.75], "images_cell_moment_muB": [0.0, 0.0, 0.0, 0.0, 0.0, 0.0, 0.0, 0.0, 0.0]}, {"minimum_eV": 0.75, "height_A": -0.34, "nearest_neighbours_A": {"S": [2.34, 2.36, 2.4, 2.45], "Mo": [2.44, 2.79, 2.92, 2.96, 3.35]}}, {"hop": "climbed", "top_eV": 1.0, "images_height_A": [-0.34, -0.42, -0.5, -0.53, -0.54, -0.51, -0.46, -0.38], "images_eV": [0.75, 0.83, 1.01, 0.95, 0.87, 0.72, 0.67, 0.65], "images_cell_moment_muB": [0, 0, 0, 0, 0, 0, 0, 0]}, {"minimum_eV": 0.65, "height_A": -0.38, "nearest_neighbours_A": {"S": [2.33, 2.34, 2.36, 2.42], "Mo": [2.42, 2.74, 2.86, 3.13, 3.17]}}, {"hop": "climbed", "top_eV": 2.86, "images_height_A": [-0.38, -0.84, -1.4, -2.0, -2.16], "images_eV": [0.65, 1.0, 1.78, 2.86, 2.82], "images_cell_moment_muB": [0.0, 0.0, 0.0, 2.0, 2.0]}, {"minimum_eV": 2.82, "height_A": -2.16, "nearest_neighbours_A": {"S": [2.2, 2.31, 2.31], "Mo": [2.41]}}], "crosses_this_far_from_the_axis_A": 1.5}, "structures": {"about": "Cartesian positions in Å, from r²SCAN+rVV10, of the guest and of 24 of the sheet's atoms about its way.", "cell": [[14.276, 8.242, 0.0], [-14.276, 8.242, 0.0], [0.0, 0.0, 17.0]], "empty": ["Mo 2.29 -0.49 -0.14", "S 3.82 -1.36 1.50", "S 3.97 -1.36 -1.61", "S -3.85 1.38 1.53", "S -3.96 1.39 -1.58", "Mo -0.72 -0.41 -0.17", "S 0.77 -1.40 -1.71", "Mo -2.32 2.27 -0.09", "S -0.82 1.36 -1.71", "S -2.33 4.05 1.52", "S -2.41 4.12 -1.60", "Mo 0.72 2.22 -0.14", "S 2.13 1.23 1.49", "S 2.38 1.37 -1.64", "S 0.73 3.99 1.50", "S 0.81 4.11 -1.61", "Mo -2.32 -3.16 -0.01", "S -0.73 -4.03 1.53", "S -0.78 -4.13 -1.58", "Mo 0.80 -3.15 -0.09", "S 2.34 -4.04 1.52", "Mo -3.89 -0.43 -0.01", "S -2.17 -1.25 1.49", "S -2.34 -1.35 -1.62"], "landing_from_above": ["W -0.38 0.81 1.51", "Mo 2.31 -0.59 -0.11", "S 3.84 -1.42 1.54", "S 4.01 -1.37 -1.58", "S -3.85 1.36 1.53", "S -3.98 1.39 -1.59", "Mo -0.75 -0.41 -0.47", "S 0.89 -1.44 -1.81", "Mo -2.29 2.23 -0.09", "S -0.81 1.48 -1.88", "S -2.31 4.03 1.52", "S -2.39 4.15 -1.56", "Mo 0.74 2.29 -0.22", "S 2.01 1.13 1.58", "S 2.41 1.32 -1.61", "S 0.74 4.03 1.46", "S 0.78 4.23 -1.65", "Mo -2.31 -3.15 -0.04", "S -0.69 -3.99 1.49", "S -0.81 -4.15 -1.62", "Mo 0.85 -3.19 -0.17", "S 2.34 -4.05 1.50", "Mo -3.94 -0.43 -0.05", "S -2.11 -1.14 1.41", "S -2.51 -1.45 -1.74"], "landing_from_below": ["W -0.99 -0.57 -2.46", "Mo 2.39 -0.56 -0.16", "S 3.85 -1.40 1.53", "S 4.09 -1.39 -1.61", "S -3.82 1.35 1.44", "S -4.05 1.42 -1.66", "Mo -0.26 -0.15 -0.20", "S 1.04 -1.52 -1.88", "Mo -2.37 2.33 -0.20", "S -0.79 1.66 -1.88", "S -2.34 4.01 1.50", "S -2.44 4.22 -1.62", "Mo 0.71 2.35 -0.16", "S 2.05 1.18 1.47", "S 2.43 1.40 -1.61", "S 0.71 4.03 1.54", "S 0.84 4.23 -1.61", "Mo -2.34 -3.21 -0.15", "S -0.74 -3.98 1.44", "S -0.79 -4.22 -1.66", "Mo 0.83 -3.21 -0.20", "S 2.31 -4.03 1.50", "Mo -3.95 -0.42 -0.15", "S -2.02 -1.17 1.12", "S -2.86 -1.65 -2.06"], "top_of_the_path": ["W -0.97 -0.51 -2.28", "Mo 2.42 -0.57 -0.16", "S 3.86 -1.40 1.54", "S 4.11 -1.40 -1.62", "S -3.81 1.36 1.43", "S -4.05 1.42 -1.66", "Mo -0.23 -0.22 -0.10", "S 1.08 -1.53 -1.90", "Mo -2.36 2.34 -0.21", "S -0.81 1.74 -1.97", "S -2.33 4.01 1.49", "S -2.45 4.24 -1.63", "Mo 0.69 2.35 -0.18", "S 2.01 1.17 1.45", "S 2.42 1.39 -1.62", "S 0.70 4.02 1.52", "S 0.84 4.24 -1.62", "Mo -2.35 -3.20 -0.14", "S -0.74 -3.97 1.44", "S -0.79 -4.20 -1.65", "Mo 0.84 -3.21 -0.19", "S 2.32 -4.03 1.50", "Mo -3.96 -0.43 -0.15", "S -2.06 -1.18 1.17", "S -2.85 -1.65 -2.04"]}, "run_times": ["relaxation with r²SCAN+rVV10 in our DFT code (3 atoms): 6 s on 8 vCPUs (AMD EPYC).", "starting structures, relaxed by the learned potential PET-MAD-S 1.6 (79 atoms): 52 s on 4 vCPUs (AMD EPYC).", "r²SCAN+rVV10 relaxations in our DFT code, with searches for lower electronic states, 30 runs (79 to 80 atoms): 93 to 2,618 s each on 16 vCPUs (AMD EPYC, Intel Xeon).", "a search for resting places and paths, by the learned potential PET-MAD-S 1.6 (80 atoms): 2,020 s on 8 vCPUs (AMD EPYC).", "r²SCAN+rVV10 climbing elastic band in our DFT code, with a search for lower electronic states at its top, 5 runs (80 atoms): 746 to 3,000 s each on 16 vCPUs (AMD EPYC, Intel Xeon).", "single points in our DFT code, with searches for lower electronic states, by r²SCAN+rVV10, rev-vdW-DF2, RPBE, 5 runs (1 to 80 atoms): 36 to 1,674 s each on 16 vCPUs (AMD EPYC, Intel Xeon).", "HSE06+rVV10 single point in our DFT code, started from r²SCAN+rVV10's, with searches for lower electronic states, 5 runs (1 to 80 atoms): 16 to 71 s each on one H200.", "single points in our DFT code, with searches for lower electronic states, by r²SCAN+rVV10 (79 atoms): 321 s on 16 vCPUs (AMD EPYC).", "r²SCAN+rVV10 relaxation of the solid metal in our DFT code (1 atoms): 9 s on 8 vCPUs (AMD EPYC)."]}